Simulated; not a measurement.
{"material": "Sb on BeTe(110)", "family": "semiconductors under one contact", "design": {"semiconductor": "BeTe", "face": "(110)", "contact": "Sb"}, "name": "Sb on BeTe(110)", "semiconductor": "BeTe", "semiconductor_face": "(110)", "contact": "Sb", "contact_structure": "arsenic type", "contact_space_group": "R-3m", "spin": "none, so any magnetic order is left out", "terminating_element": null, "segregated_element": null, "method": "Periodic cells of alternating semiconductor and contact, each with two interfaces and its own orientation of the contact, which takes the strain. The learned potential PET-MAD chose each cell's endings and arrangement. Our DFT code then relaxed all but the semiconductor's middle in r²SCAN (PAW, 480 eV). A barrier joins r²SCAN's Fermi level to the bulk's HSE06 band edges through the electrostatic potential in that middle, with spin–orbit coupling in the valence edge. It and the interface energy are means of the cell's two interfaces. The interface energy is against the bulk semiconductor and the strained contact, whose strain energy is the learned potential's, at the chemical potentials given, which are in the middle of any range that is left free, and against the pure element for any added atoms. That with no reservoir has each cell at the potentials that favour it least, of those that the two crystals allow. A relaxation has settled once its forces are under 0.12 eV/Å and the next step promises under 0.03 eV, or once they are under 0.35 eV/Å and two steps have gained under 0.03 eV.", "check_against_measurements": {"summary": "The calculated electron barriers were compared with 84 published values, for cleanly laid metals and a few silicides on 16 semiconductors, and their difference between two semiconductors under one contact was 0.42 eV off (root mean square), or 0.38 eV without two partly finished cases. Diamond, SiC, GaN and ZnO were then set aside, as their barriers had been 0.6 to 1.2 eV off in separate checks of changing the contact, and on the other eleven it was 0.30 eV off, against 0.58 eV for predicting none, with barriers that were 0.16 eV too low on average, and nearly 0.4 eV on ZnS, ZnTe and CdTe. The difference between two contacts on one III–V crystal was worse than predicting none, and so was that between two nitrides or other such compounds on Si or Ge. On Ge, counting a later comparison, six of the seven contacts that were calculated under 0.35 eV measure 0.49 to 0.60. The ordered alloys, InAs, GaSb, AlSb, AlP, BP, BAs, BeTe, CdSe, the polar faces of CdS, compound contacts on any of these but Si and Ge, hole barriers, interface energies and the effect of changing the face are unchecked.", "properties": {"electron barrier": {"bar": "missed, with an error in a change of 0.42 eV, against a bar of 0.40 and 1.50 for predicting no change, once two partly finished cases are counted", "least_change_taken_as_resolved": "0.45 eV"}}, "failed": {"a barrier's change between two contacts on one III–V crystal": "an error in a change of 0.22 eV, against a bar of 0.40 and 0.17 for predicting no change", "a barrier's change between two nitrides or other such compounds on Si or Ge": "an error in a change of 0.36 eV, against a bar of 0.40 and 0.26 for predicting no change"}}, "notes": ["every interface is clean and at 0 K; the search lets the outer 3 to 4 Å of each crystal mix, which for a reactive metal can take up most or all of the contact, as that may be only 11 Å thick", "the search is short and can miss the lowest arrangement, and the barriers have no image lowering or band bending", "the k-mesh is shifted to leave out the zone's centre, so states at a band's very edge aren't sampled; a negative barrier means that the Fermi level lies in the band, and its size is rough", "VASP supplied the band edges' small steps from the k-mesh to the true extrema, and the spin–orbit shift"], "electron_barrier_eV": 1.73, "hole_barrier_eV": 0.68, "hse06_band_gap_eV": 2.41, "interface_energy_J_per_m2": 0.72, "interface_energy_with_no_reservoir_J_per_m2": 0.78, "values_are": "means over the cells", "cells_without_a_result": 0, "barrier_standard_error_eV": 0.13, "barrier_standard_error_is": "from these cells' scatter", "chemical_potentials_against_the_elements_eV": {"Be": -0.47, "Te": -0.47, "Sb": 0.0}, "cells": [{"contact_face": "(10-11)", "contact_strains_percent": [4.3, -1.5], "area_angstrom2": 90.6, "formula": "Be52Sb40Te52", "electron_barrier_eV": 1.73, "hole_barrier_eV": 0.68, "interface_energy_J_per_m2": 0.74, "rough_electron_barriers_at_the_semiconductors_upper_and_lower_faces_from_the_field_in_its_middle_eV": [1.86, 1.6], "k_mesh": [4, 2, 1], "largest_force_eV_per_angstrom": 0.059, "relaxation_settled": true, "thickest_mixed_layer_angstrom": 0.0, "contact_atoms": 40, "contact_atoms_over_3.6_angstrom_from_the_semiconductors": 30, "structure_from_the_learned_potential": {"lattice_angstrom": [[-8.005, 0.0, 0.0], [-4.002, -11.32, 0.0], [-0.904, -4.102, 41.09]], "species": ["Sb", "Sb", "Sb", "Sb", "Sb", "Sb", "Sb", "Sb", "Sb", "Sb", "Be", "Te", "Be", "Te", "Te", "Te", "Be", "Be", "Te", "Te", "Te", "Te", "Be", "Be", "Be", "Be", "Be", "Be", "Be", "Be", "Te", "Te", "Te", "Te", "Te", "Te", "Te", "Te", "Be", "Be", "Be", "Be", "Te", "Te", "Te", "Te", "Be", "Be", "Be", "Be", "Te", "Te", "Te", "Te", "Be", "Be", "Be", "Be", "Te", "Te", "Te", "Te", "Be", "Be", "Be", "Be", "Te", "Te", "Te", "Te", "Be", "Be", "Be", "Be", "Te", "Te", "Te", "Te", "Be", "Be", "Be", "Be", "Te", "Te", "Te", "Te", "Be", "Be", "Be", "Be", "Te", "Te", "Te", "Te", "Be", "Be", "Be", "Be", "Be", "Be", "Be", "Be", "Te", "Te", "Te", "Te", "Be", "Be", "Te", "Te", "Be", "Te", "Be", "Te", "Sb", "Sb", "Sb", "Sb", "Sb", "Sb", "Sb", "Sb", "Sb", "Sb", "Sb", "Sb", "Sb", "Sb", "Sb", "Sb", "Sb", "Sb", "Sb", "Sb", "Sb", "Sb", "Sb", "Sb", "Sb", "Sb", "Sb", "Sb", "Sb", "Sb"], "cartesian_positions_angstrom": [[-0.993, -2.322, -15.812], [-8.934, -7.148, -16.026], [-9.0, -11.546, -15.865], [-4.527, -4.448, -15.873], [-4.882, -9.028, -15.832], [-6.299, -2.562, -14.585], [-10.27, -9.251, -14.474], [-2.114, -4.381, -14.176], [-6.414, -6.768, -14.62], [-6.528, -11.393, -14.352], [-2.02, -2.899, -12.02], [-3.941, -1.397, -11.976], [-10.091, -8.491, -12.015], [-8.013, -7.146, -12.003], [-4.004, -6.997, -12.058], [-8.137, -1.281, -11.997], [-5.956, -8.201, -11.475], [-6.11, -2.549, -12.059], [-10.022, -9.928, -10.044], [-1.99, -4.268, -10.011], [-5.986, -9.94, -9.908], [-5.994, -4.191, -10.145], [-7.979, -5.624, -10.018], [-3.999, 0.019, -9.977], [-8.007, -0.038, -9.945], [-4.001, -5.643, -10.017], [-10.009, -8.486, -8.024], [-1.996, -2.843, -8.006], [-6.002, -8.463, -7.954], [-6.004, -2.853, -8.04], [-4.003, -1.43, -8.008], [-7.997, -1.442, -7.975], [-7.999, -7.059, -8.017], [-4.005, -7.058, -8.009], [-10.006, -9.905, -6.004], [-6.004, -9.905, -6.004], [-6.004, -4.245, -6.004], [-2.001, -4.245, -6.004], [-8.005, -5.66, -6.004], [-4.002, -5.66, -6.004], [-4.002, 0.0, -6.004], [-8.005, 0.0, -6.004], [-8.005, -7.075, -4.002], [-4.002, -7.075, -4.002], [-4.002, -1.415, -4.002], [-8.005, -1.415, -4.002], [-6.004, -2.83, -4.002], [-2.001, -2.83, -4.002], [-6.004, -8.49, -4.002], [-10.006, -8.49, -4.002], [-6.004, -4.245, -2.001], [-2.001, -4.245, -2.001], [-6.004, -9.905, -2.001], [-10.006, -9.905, -2.001], [-4.002, 0.0, -2.001], [-8.005, 0.0, -2.001], [-4.002, -5.66, -2.001], [-8.005, -5.66, -2.001], [-4.002, -1.415, 0.0], [-8.005, -1.415, 0.0], [-4.002, -7.075, 0.0], [-8.005, -7.075, 0.0], [-6.004, -8.49, 0.0], [-10.006, -8.49, 0.0], [-2.001, -2.83, 0.0], [-6.004, -2.83, 0.0], [-6.004, -9.905, 2.001], [-10.006, -9.905, 2.001], [-2.001, -4.245, 2.001], [-6.004, -4.245, 2.001], [-4.002, -5.66, 2.001], [-8.005, -5.66, 2.001], [0.0, 0.0, 2.001], [-4.002, 0.0, 2.001], [-4.002, -7.075, 4.002], [-8.005, -7.075, 4.002], [-8.005, -1.415, 4.002], [-4.002, -1.415, 4.002], [-2.001, -2.83, 4.002], [-6.004, -2.83, 4.002], [-10.006, -8.49, 4.002], [-6.004, -8.49, 4.002], [-2.001, -4.245, 6.004], [-6.004, -4.245, 6.004], [-10.006, -9.905, 6.004], [-6.004, -9.905, 6.004], [0.0, 0.0, 6.004], [-4.002, 0.0, 6.004], [-8.005, -5.66, 6.004], [-4.002, -5.66, 6.004], [-8.013, -1.422, 7.99], [-4.002, -7.077, 8.005], [-3.999, -1.413, 8.009], [-8.008, -7.071, 8.007], [-10.01, -8.487, 7.995], [-2.008, -2.825, 7.994], [-6.002, -2.83, 8.001], [-6.003, -8.498, 8.033], [-8.007, 0.005, 9.97], [-8.05, -5.609, 9.976], [-3.977, -5.693, 10.022], [-4.013, -0.015, 10.031], [-10.014, -9.933, 9.96], [-5.998, -4.276, 10.011], [-2.023, -4.211, 10.026], [-6.011, -9.892, 10.078], [-5.992, -2.586, 11.702], [-1.981, -2.605, 11.86], [-8.064, -7.134, 11.906], [-7.971, -1.283, 12.022], [-10.023, -8.63, 12.016], [-3.927, -7.02, 12.066], [-5.926, -8.341, 12.003], [-4.017, -1.314, 12.108], [-10.0, -10.336, 14.024], [-1.581, -3.513, 14.182], [-5.757, -4.311, 14.344], [-9.416, -6.364, 14.445], [-5.932, -8.83, 14.491], [-7.449, -2.44, 15.808], [-7.682, -10.714, 15.727], [-6.933, -6.478, 15.868], [-3.483, -8.87, 15.975], [-3.522, -4.302, 16.118], [-8.389, -8.92, 17.898], [-4.384, -10.919, 17.856], [-4.494, -2.098, 17.981], [-8.371, -4.181, 17.956], [-4.61, -6.561, 18.21], [-5.898, -8.955, 19.445], [-9.914, -10.943, 19.393], [-1.994, -2.184, 19.496], [-5.9, -4.185, 19.503], [-10.138, -6.561, 19.724], [-7.307, -11.068, 21.686], [-7.251, -1.958, 21.613], [-2.89, -4.286, 21.411], [-7.141, -6.569, 21.689], [-3.033, -8.685, 21.559], [-4.77, -11.251, 23.164], [-4.779, -1.867, 23.137], [-8.461, -4.251, 23.018], [-4.599, -6.619, 23.148], [-8.574, -8.712, 23.119]]}, "structure_relaxed_in_r2scan": {"lattice_angstrom": [[-8.005, 0.0, 0.0], [-4.002, -11.32, 0.0], [-0.86, -4.103, 41.125]], "species": ["Sb", "Sb", "Sb", "Sb", "Sb", "Sb", "Sb", "Sb", "Sb", "Sb", "Be", "Te", "Be", "Te", "Te", "Te", "Be", "Be", "Te", "Te", "Te", "Te", "Be", "Be", "Be", "Be", "Be", "Be", "Be", "Be", "Te", "Te", "Te", "Te", "Te", "Te", "Te", "Te", "Be", "Be", "Be", "Be", "Te", "Te", "Te", "Te", "Be", "Be", "Be", "Be", "Te", "Te", "Te", "Te", "Be", "Be", "Be", "Be", "Te", "Te", "Te", "Te", "Be", "Be", "Be", "Be", "Te", "Te", "Te", "Te", "Be", "Be", "Be", "Be", "Te", "Te", "Te", "Te", "Be", "Be", "Be", "Be", "Te", "Te", "Te", "Te", "Be", "Be", "Be", "Be", "Te", "Te", "Te", "Te", "Be", "Be", "Be", "Be", "Be", "Be", "Be", "Be", "Te", "Te", "Te", "Te", "Be", "Be", "Te", "Te", "Be", "Te", "Be", "Te", "Sb", "Sb", "Sb", "Sb", "Sb", "Sb", "Sb", "Sb", "Sb", "Sb", "Sb", "Sb", "Sb", "Sb", "Sb", "Sb", "Sb", "Sb", "Sb", "Sb", "Sb", "Sb", "Sb", "Sb", "Sb", "Sb", "Sb", "Sb", "Sb", "Sb"], "cartesian_positions_angstrom": [[-0.988, -2.333, -15.789], [-8.88, -7.187, -16.034], [-8.992, -11.588, -15.877], [-4.504, -4.475, -15.877], [-4.833, -9.062, -15.801], [-6.298, -2.608, -14.626], [-10.241, -9.287, -14.473], [-2.106, -4.393, -14.173], [-6.355, -6.75, -14.639], [-6.559, -11.369, -14.312], [-2.032, -2.902, -12.02], [-3.948, -1.38, -11.972], [-10.09, -8.482, -12.015], [-8.013, -7.141, -12.0], [-4.009, -7.009, -12.033], [-8.159, -1.282, -11.974], [-5.962, -8.215, -11.466], [-6.12, -2.527, -12.098], [-10.026, -9.926, -10.039], [-2.001, -4.269, -10.011], [-5.997, -9.939, -9.89], [-6.004, -4.183, -10.154], [-7.984, -5.623, -10.023], [-4.008, 0.019, -9.972], [-8.016, -0.036, -9.943], [-4.016, -5.642, -10.012], [-10.012, -8.486, -8.028], [-1.999, -2.842, -8.01], [-6.008, -8.457, -7.95], [-6.007, -2.854, -8.047], [-4.009, -1.429, -8.004], [-8.0, -1.438, -7.972], [-8.005, -7.055, -8.018], [-4.01, -7.055, -8.004], [-10.006, -9.905, -6.004], [-6.004, -9.905, -6.004], [-6.004, -4.245, -6.004], [-2.001, -4.245, -6.004], [-8.005, -5.66, -6.004], [-4.002, -5.66, -6.004], [-4.002, 0.0, -6.004], [-8.005, 0.0, -6.004], [-8.005, -7.075, -4.002], [-4.002, -7.075, -4.002], [-4.002, -1.415, -4.002], [-8.005, -1.415, -4.002], [-6.004, -2.83, -4.002], [-2.001, -2.83, -4.002], [-6.004, -8.49, -4.002], [-10.006, -8.49, -4.002], [-6.004, -4.245, -2.001], [-2.001, -4.245, -2.001], [-6.004, -9.905, -2.001], [-10.006, -9.905, -2.001], [-4.002, 0.0, -2.001], [-8.005, 0.0, -2.001], [-4.002, -5.66, -2.001], [-8.005, -5.66, -2.001], [-4.002, -1.415, 0.0], [-8.005, -1.415, 0.0], [-4.002, -7.075, 0.0], [-8.005, -7.075, 0.0], [-6.004, -8.49, 0.0], [-10.006, -8.49, 0.0], [-2.001, -2.83, 0.0], [-6.004, -2.83, 0.0], [-6.004, -9.905, 2.001], [-10.006, -9.905, 2.001], [-2.001, -4.245, 2.001], [-6.004, -4.245, 2.001], [-4.002, -5.66, 2.001], [-8.005, -5.66, 2.001], [0.0, 0.0, 2.001], [-4.002, 0.0, 2.001], [-4.002, -7.075, 4.002], [-8.005, -7.075, 4.002], [-8.005, -1.415, 4.002], [-4.002, -1.415, 4.002], [-2.001, -2.83, 4.002], [-6.004, -2.83, 4.002], [-10.006, -8.49, 4.002], [-6.004, -8.49, 4.002], [-2.001, -4.245, 6.004], [-6.004, -4.245, 6.004], [-10.006, -9.905, 6.004], [-6.004, -9.905, 6.004], [0.0, 0.0, 6.004], [-4.002, 0.0, 6.004], [-8.005, -5.66, 6.004], [-4.002, -5.66, 6.004], [-8.012, -1.418, 7.985], [-4.0, -7.075, 7.998], [-3.998, -1.408, 8.004], [-8.004, -7.069, 8.005], [-10.006, -8.486, 8.001], [-2.006, -2.822, 7.994], [-6.001, -2.825, 7.999], [-6.0, -8.495, 8.037], [-8.004, -0.002, 9.969], [-8.04, -5.604, 9.973], [-3.97, -5.686, 10.01], [-4.006, -0.012, 10.027], [-10.014, -9.939, 9.959], [-5.991, -4.268, 10.005], [-2.014, -4.211, 10.013], [-6.005, -9.894, 10.074], [-5.979, -2.586, 11.708], [-1.974, -2.613, 11.848], [-8.061, -7.132, 11.893], [-7.968, -1.293, 12.017], [-10.033, -8.616, 11.988], [-3.925, -7.015, 12.03], [-5.918, -8.347, 12.011], [-4.001, -1.308, 12.094], [-10.03, -10.27, 14.034], [-1.62, -3.53, 14.18], [-5.777, -4.308, 14.383], [-9.43, -6.376, 14.403], [-5.939, -8.827, 14.507], [-7.515, -2.426, 15.789], [-7.701, -10.743, 15.656], [-6.975, -6.481, 15.861], [-3.504, -8.846, 16.017], [-3.529, -4.323, 16.139], [-8.399, -8.979, 17.872], [-4.378, -10.904, 17.919], [-4.446, -2.114, 17.96], [-8.384, -4.132, 17.967], [-4.633, -6.558, 18.192], [-5.942, -8.926, 19.444], [-9.923, -10.933, 19.451], [-1.996, -2.142, 19.537], [-5.932, -4.127, 19.496], [-10.178, -6.612, 19.722], [-7.274, -11.068, 21.704], [-7.21, -1.961, 21.612], [-2.878, -4.315, 21.432], [-7.1, -6.571, 21.703], [-3.011, -8.731, 21.548], [-4.768, -11.281, 23.202], [-4.722, -1.896, 23.111], [-8.443, -4.234, 23.026], [-4.586, -6.629, 23.156], [-8.597, -8.673, 23.135]]}}, {"contact_face": "(10-11)", "contact_strains_percent": [6.0, -3.1], "area_angstrom2": 90.6, "formula": "Be50Sb42Te52", "electron_barrier_eV": 1.55, "hole_barrier_eV": 0.86, "interface_energy_J_per_m2": 0.7, "k_mesh": [4, 2, 1], "largest_force_eV_per_angstrom": 0.059, "relaxation_settled": true, "thickest_mixed_layer_angstrom": 0.0, "contact_atoms": 42, "contact_atoms_over_3.6_angstrom_from_the_semiconductors": 34, "structure_from_the_learned_potential": {"lattice_angstrom": [[-8.005, 0.0, 0.0], [-4.002, -11.32, 0.0], [1.253, -1.115, 42.095]], "species": ["Sb", "Sb", "Sb", "Sb", "Sb", "Sb", "Sb", "Sb", "Sb", "Sb", "Sb", "Te", "Be", "Be", "Te", "Te", "Te", "Be", "Te", "Te", "Te", "Be", "Be", "Be", "Be", "Te", "Be", "Be", "Be", "Be", "Te", "Te", "Te", "Te", "Te", "Te", "Te", "Te", "Be", "Be", "Be", "Be", "Te", "Te", "Te", "Te", "Be", "Be", "Be", "Be", "Te", "Te", "Te", "Te", "Be", "Be", "Be", "Be", "Te", "Te", "Te", "Te", "Be", "Be", "Be", "Be", "Te", "Te", "Te", "Te", "Be", "Be", "Be", "Be", "Te", "Te", "Te", "Te", "Be", "Be", "Be", "Be", "Te", "Te", "Te", "Te", "Be", "Be", "Be", "Be", "Te", "Te", "Te", "Te", "Be", "Be", "Be", "Be", "Te", "Be", "Be", "Be", "Be", "Te", "Te", "Te", "Be", "Te", "Te", "Te", "Be", "Te", "Be", "Sb", "Sb", "Sb", "Sb", "Sb", "Sb", "Sb", "Sb", "Sb", "Sb", "Sb", "Sb", "Sb", "Sb", "Sb", "Sb", "Sb", "Sb", "Sb", "Sb", "Sb", "Sb", "Sb", "Sb", "Sb", "Sb", "Sb", "Sb", "Sb", "Sb", "Sb"], "cartesian_positions_angstrom": [[-3.302, -3.741, -16.365], [-7.342, -10.446, -16.324], [-3.25, -8.241, -16.257], [-7.12, -1.428, -16.311], [-7.226, -5.973, -16.169], [-1.881, -1.471, -15.178], [-9.921, -5.924, -14.879], [-5.91, -8.351, -14.823], [-9.906, -10.462, -14.821], [-5.907, -3.655, -14.765], [-1.964, -3.02, -12.487], [-4.13, -1.216, -12.174], [-5.988, -2.78, -12.07], [-5.992, -8.236, -12.023], [-7.841, -1.209, -12.1], [-3.971, -6.919, -12.074], [-8.041, -6.965, -12.063], [-10.02, -8.14, -11.542], [-5.996, -9.875, -10.137], [-6.001, -4.227, -10.08], [-10.004, -9.932, -9.993], [-3.966, 0.002, -10.026], [-4.02, -5.665, -9.985], [-8.031, -0.0, -9.984], [-7.983, -5.68, -9.988], [-1.995, -4.304, -9.836], [-6.001, -8.523, -8.035], [-6.001, -2.832, -8.032], [-10.002, -8.482, -7.976], [-2.0, -2.787, -7.948], [-4.001, -1.402, -8.025], [-8.002, -1.408, -8.004], [-4.015, -7.091, -8.0], [-7.985, -7.092, -7.996], [-10.006, -9.905, -6.004], [-6.004, -9.905, -6.004], [-6.004, -4.245, -6.004], [-2.001, -4.245, -6.004], [-8.005, -5.66, -6.004], [-4.002, -5.66, -6.004], [-4.002, 0.0, -6.004], [-8.005, 0.0, -6.004], [-8.005, -7.075, -4.002], [-4.002, -7.075, -4.002], [-4.002, -1.415, -4.002], [-8.005, -1.415, -4.002], [-6.004, -2.83, -4.002], [-2.001, -2.83, -4.002], [-6.004, -8.49, -4.002], [-10.006, -8.49, -4.002], [-6.004, -4.245, -2.001], [-2.001, -4.245, -2.001], [-6.004, -9.905, -2.001], [-10.006, -9.905, -2.001], [-4.002, 0.0, -2.001], [-8.005, 0.0, -2.001], [-4.002, -5.66, -2.001], [-8.005, -5.66, -2.001], [-4.002, -1.415, 0.0], [-8.005, -1.415, 0.0], [-4.002, -7.075, 0.0], [-8.005, -7.075, 0.0], [-6.004, -8.49, 0.0], [-10.006, -8.49, 0.0], [-2.001, -2.83, 0.0], [-6.004, -2.83, 0.0], [-6.004, -9.905, 2.001], [-10.006, -9.905, 2.001], [-2.001, -4.245, 2.001], [-6.004, -4.245, 2.001], [-4.002, -5.66, 2.001], [-8.005, -5.66, 2.001], [0.0, 0.0, 2.001], [-4.002, 0.0, 2.001], [-4.002, -7.075, 4.002], [-8.005, -7.075, 4.002], [-8.005, -1.415, 4.002], [-4.002, -1.415, 4.002], [-2.001, -2.83, 4.002], [-6.004, -2.83, 4.002], [-10.006, -8.49, 4.002], [-6.004, -8.49, 4.002], [-2.001, -4.245, 6.004], [-6.004, -4.245, 6.004], [-10.006, -9.905, 6.004], [-6.004, -9.905, 6.004], [0.0, 0.0, 6.004], [-4.002, 0.0, 6.004], [-8.005, -5.66, 6.004], [-4.002, -5.66, 6.004], [-4.022, -1.432, 7.995], [-7.992, -1.431, 7.998], [-8.006, -7.069, 8.003], [-4.004, -7.062, 8.026], [-6.005, -8.449, 7.949], [-2.006, -2.821, 7.975], [-10.009, -8.492, 8.033], [-6.007, -2.864, 8.037], [-6.009, -9.966, 9.838], [-4.026, -0.019, 9.986], [-7.986, -0.007, 9.984], [-7.98, -5.66, 9.983], [-4.041, -5.656, 10.026], [-2.003, -4.272, 9.99], [-10.008, -9.887, 10.08], [-6.012, -4.214, 10.142], [-1.984, -2.478, 11.537], [-3.962, -1.306, 12.061], [-8.033, -1.258, 12.074], [-8.174, -6.865, 12.098], [-6.014, -2.576, 12.036], [-3.876, -6.882, 12.171], [-10.021, -8.442, 12.073], [-6.046, -8.676, 12.484], [-10.092, -9.306, 14.762], [-2.09, -4.793, 14.819], [-6.089, -2.683, 14.82], [-2.075, -0.257, 14.872], [-6.113, -7.116, 15.167], [-4.765, -0.308, 16.163], [-8.874, -7.079, 16.306], [-8.749, -2.574, 16.25], [-4.649, -4.774, 16.32], [-4.688, -9.387, 16.349], [-3.378, -7.113, 18.529], [-7.421, -4.827, 18.504], [-3.392, -2.571, 18.499], [-7.37, -0.32, 18.498], [-7.405, -9.39, 18.477], [-2.04, -0.299, 19.895], [-10.038, -9.383, 19.915], [-6.093, -7.121, 19.886], [-2.041, -4.824, 19.927], [-6.05, -2.583, 19.906], [-8.694, -7.084, 22.192], [-4.711, -4.856, 22.17], [-8.663, -2.578, 22.2], [-4.692, -0.294, 22.174], [-4.706, -9.374, 22.171], [-7.329, -0.291, 23.58], [-7.352, -9.362, 23.595], [-3.374, -7.112, 23.579], [-7.35, -4.852, 23.61], [-3.365, -2.594, 23.559]]}, "structure_relaxed_in_r2scan": {"lattice_angstrom": [[-8.005, 0.0, 0.0], [-4.002, -11.32, 0.0], [1.22, -1.076, 42.036]], "species": ["Sb", "Sb", "Sb", "Sb", "Sb", "Sb", "Sb", "Sb", "Sb", "Sb", "Sb", "Te", "Be", "Be", "Te", "Te", "Te", "Be", "Te", "Te", "Te", "Be", "Be", "Be", "Be", "Te", "Be", "Be", "Be", "Be", "Te", "Te", "Te", "Te", "Te", "Te", "Te", "Te", "Be", "Be", "Be", "Be", "Te", "Te", "Te", "Te", "Be", "Be", "Be", "Be", "Te", "Te", "Te", "Te", "Be", "Be", "Be", "Be", "Te", "Te", "Te", "Te", "Be", "Be", "Be", "Be", "Te", "Te", "Te", "Te", "Be", "Be", "Be", "Be", "Te", "Te", "Te", "Te", "Be", "Be", "Be", "Be", "Te", "Te", "Te", "Te", "Be", "Be", "Be", "Be", "Te", "Te", "Te", "Te", "Be", "Be", "Be", "Be", "Te", "Be", "Be", "Be", "Be", "Te", "Te", "Te", "Be", "Te", "Te", "Te", "Be", "Te", "Be", "Sb", "Sb", "Sb", "Sb", "Sb", "Sb", "Sb", "Sb", "Sb", "Sb", "Sb", "Sb", "Sb", "Sb", "Sb", "Sb", "Sb", "Sb", "Sb", "Sb", "Sb", "Sb", "Sb", "Sb", "Sb", "Sb", "Sb", "Sb", "Sb", "Sb", "Sb"], "cartesian_positions_angstrom": [[-3.346, -3.795, -16.377], [-7.482, -10.278, -16.376], [-3.359, -8.246, -16.289], [-7.116, -1.459, -16.27], [-7.263, -5.936, -16.156], [-1.916, -1.481, -15.302], [-9.966, -5.978, -14.893], [-5.968, -8.328, -14.818], [-9.979, -10.403, -14.824], [-5.9, -3.686, -14.706], [-1.907, -2.92, -12.712], [-4.101, -1.204, -12.191], [-5.956, -2.778, -12.079], [-5.991, -8.239, -11.96], [-7.794, -1.166, -12.116], [-3.974, -6.936, -12.05], [-8.024, -6.957, -12.031], [-10.007, -8.144, -11.542], [-5.987, -9.894, -10.111], [-5.991, -4.219, -10.078], [-9.989, -9.936, -9.986], [-3.953, -0.019, -10.024], [-3.99, -5.642, -9.98], [-8.015, -0.012, -9.98], [-8.0, -5.643, -9.974], [-1.99, -4.258, -9.894], [-5.997, -8.513, -8.031], [-5.995, -2.827, -8.036], [-9.995, -8.475, -7.976], [-1.996, -2.817, -7.972], [-3.991, -1.406, -8.014], [-8.001, -1.411, -7.996], [-4.009, -7.084, -8.001], [-7.981, -7.081, -7.996], [-10.006, -9.905, -6.004], [-6.004, -9.905, -6.004], [-6.004, -4.245, -6.004], [-2.001, -4.245, -6.004], [-8.005, -5.66, -6.004], [-4.002, -5.66, -6.004], [-4.002, 0.0, -6.004], [-8.005, 0.0, -6.004], [-8.005, -7.075, -4.002], [-4.002, -7.075, -4.002], [-4.002, -1.415, -4.002], [-8.005, -1.415, -4.002], [-6.004, -2.83, -4.002], [-2.001, -2.83, -4.002], [-6.004, -8.49, -4.002], [-10.006, -8.49, -4.002], [-6.004, -4.245, -2.001], [-2.001, -4.245, -2.001], [-6.004, -9.905, -2.001], [-10.006, -9.905, -2.001], [-4.002, 0.0, -2.001], [-8.005, 0.0, -2.001], [-4.002, -5.66, -2.001], [-8.005, -5.66, -2.001], [-4.002, -1.415, 0.0], [-8.005, -1.415, 0.0], [-4.002, -7.075, 0.0], [-8.005, -7.075, 0.0], [-6.004, -8.49, 0.0], [-10.006, -8.49, 0.0], [-2.001, -2.83, 0.0], [-6.004, -2.83, 0.0], [-6.004, -9.905, 2.001], [-10.006, -9.905, 2.001], [-2.001, -4.245, 2.001], [-6.004, -4.245, 2.001], [-4.002, -5.66, 2.001], [-8.005, -5.66, 2.001], [0.0, 0.0, 2.001], [-4.002, 0.0, 2.001], [-4.002, -7.075, 4.002], [-8.005, -7.075, 4.002], [-8.005, -1.415, 4.002], [-4.002, -1.415, 4.002], [-2.001, -2.83, 4.002], [-6.004, -2.83, 4.002], [-10.006, -8.49, 4.002], [-6.004, -8.49, 4.002], [-2.001, -4.245, 6.004], [-6.004, -4.245, 6.004], [-10.006, -9.905, 6.004], [-6.004, -9.905, 6.004], [0.0, 0.0, 6.004], [-4.002, 0.0, 6.004], [-8.005, -5.66, 6.004], [-4.002, -5.66, 6.004], [-4.022, -1.418, 7.999], [-7.994, -1.419, 8.002], [-8.005, -7.071, 7.997], [-4.009, -7.066, 8.013], [-6.006, -8.474, 7.974], [-2.007, -2.813, 7.976], [-10.011, -8.49, 8.04], [-6.007, -2.85, 8.031], [-6.01, -9.92, 9.901], [-4.009, 0.016, 9.984], [-8.006, 0.018, 9.987], [-7.988, -5.672, 9.983], [-4.042, -5.673, 10.017], [-2.009, -4.272, 9.983], [-10.012, -9.872, 10.091], [-6.014, -4.231, 10.109], [-1.993, -2.488, 11.548], [-3.975, -1.298, 12.041], [-8.024, -1.278, 12.054], [-8.201, -6.82, 12.123], [-6.005, -2.577, 11.958], [-3.884, -6.837, 12.184], [-10.045, -8.43, 12.108], [-6.065, -8.566, 12.683], [-10.068, -9.362, 14.704], [-2.038, -4.758, 14.81], [-6.031, -2.713, 14.831], [-2.02, -0.3, 14.891], [-6.067, -7.139, 15.308], [-4.697, -0.386, 16.182], [-8.895, -7.131, 16.275], [-8.646, -2.627, 16.28], [-4.549, -4.734, 16.368], [-4.588, -9.46, 16.36], [-3.346, -7.143, 18.532], [-7.413, -4.818, 18.503], [-3.443, -2.558, 18.503], [-7.364, -0.299, 18.504], [-7.408, -9.38, 18.491], [-2.008, -0.315, 19.889], [-9.994, -9.422, 19.944], [-6.066, -7.144, 19.871], [-1.994, -4.892, 19.942], [-6.04, -2.601, 19.925], [-8.769, -7.003, 22.115], [-4.756, -4.802, 22.084], [-8.732, -2.531, 22.151], [-4.734, -0.294, 22.127], [-4.744, -9.357, 22.106], [-7.354, -0.287, 23.537], [-7.346, -9.396, 23.526], [-3.407, -7.071, 23.504], [-7.364, -4.835, 23.532], [-3.399, -2.614, 23.524]]}}, {"contact_face": "(0001)", "contact_strains_percent": [6.5, 4.3], "area_angstrom2": 90.6, "formula": "Be50Sb42Te52", "electron_barrier_eV": 1.54, "hole_barrier_eV": 0.86, "interface_energy_J_per_m2": 0.61, "k_mesh": [4, 2, 1], "largest_force_eV_per_angstrom": 0.059, "relaxation_settled": true, "thickest_mixed_layer_angstrom": 0.0, "contact_atoms": 42, "contact_atoms_over_3.6_angstrom_from_the_semiconductors": 35, "structure_from_the_learned_potential": {"lattice_angstrom": [[-8.005, 0.0, 0.0], [-4.002, -11.32, 0.0], [-5.298, -4.52, 42.079]], "species": ["Sb", "Sb", "Sb", "Sb", "Sb", "Sb", "Sb", "Sb", "Sb", "Sb", "Sb", "Te", "Te", "Be", "Be", "Te", "Te", "Be", "Te", "Te", "Te", "Be", "Be", "Be", "Be", "Te", "Be", "Be", "Be", "Be", "Te", "Te", "Te", "Te", "Te", "Te", "Te", "Te", "Be", "Be", "Be", "Be", "Te", "Te", "Te", "Te", "Be", "Be", "Be", "Be", "Te", "Te", "Te", "Te", "Be", "Be", "Be", "Be", "Te", "Te", "Te", "Te", "Be", "Be", "Be", "Be", "Te", "Te", "Te", "Te", "Be", "Be", "Be", "Be", "Te", "Te", "Te", "Te", "Be", "Be", "Be", "Be", "Te", "Te", "Te", "Te", "Be", "Be", "Be", "Be", "Te", "Te", "Te", "Te", "Be", "Be", "Be", "Be", "Te", "Be", "Be", "Be", "Be", "Te", "Te", "Te", "Be", "Te", "Te", "Te", "Be", "Be", "Te", "Sb", "Sb", "Sb", "Sb", "Sb", "Sb", "Sb", "Sb", "Sb", "Sb", "Sb", "Sb", "Sb", "Sb", "Sb", "Sb", "Sb", "Sb", "Sb", "Sb", "Sb", "Sb", "Sb", "Sb", "Sb", "Sb", "Sb", "Sb", "Sb", "Sb", "Sb"], "cartesian_positions_angstrom": [[-8.677, -9.399, -16.353], [-8.643, -4.79, -16.321], [-4.866, -7.095, -16.308], [-4.735, -2.587, -16.254], [-0.753, -0.323, -16.165], [-10.107, -7.129, -15.174], [-6.064, -0.264, -14.876], [-2.075, -2.695, -14.819], [-6.08, -4.804, -14.819], [-6.073, -9.321, -14.761], [-10.038, -8.682, -12.48], [-7.868, -6.881, -12.174], [-4.158, -6.866, -12.102], [-6.008, -8.441, -12.075], [-2.002, -2.576, -12.026], [-4.021, -1.256, -12.075], [-7.957, -1.302, -12.062], [-5.978, -2.478, -11.541], [-2.0, -4.215, -10.138], [-5.997, -9.886, -10.081], [-5.996, -4.272, -9.993], [-8.034, -5.658, -10.025], [-3.968, -5.66, -9.985], [-3.975, -0.007, -9.984], [-8.019, -0.019, -9.986], [-10.002, -9.966, -9.834], [-1.998, -2.864, -8.035], [-6.001, -8.492, -8.032], [-6.003, -2.823, -7.976], [-10.002, -8.447, -7.948], [-8.0, -7.062, -8.026], [-3.999, -7.067, -8.005], [-3.984, -1.432, -7.998], [-8.018, -1.431, -7.996], [-10.006, -9.905, -6.004], [-6.004, -9.905, -6.004], [-6.004, -4.245, -6.004], [-2.001, -4.245, -6.004], [-8.005, -5.66, -6.004], [-4.002, -5.66, -6.004], [-4.002, 0.0, -6.004], [-8.005, 0.0, -6.004], [-8.005, -7.075, -4.002], [-4.002, -7.075, -4.002], [-4.002, -1.415, -4.002], [-8.005, -1.415, -4.002], [-6.004, -2.83, -4.002], [-2.001, -2.83, -4.002], [-6.004, -8.49, -4.002], [-10.006, -8.49, -4.002], [-6.004, -4.245, -2.001], [-2.001, -4.245, -2.001], [-6.004, -9.905, -2.001], [-10.006, -9.905, -2.001], [-4.002, 0.0, -2.001], [-8.005, 0.0, -2.001], [-4.002, -5.66, -2.001], [-8.005, -5.66, -2.001], [-4.002, -1.415, 0.0], [-8.005, -1.415, 0.0], [-4.002, -7.075, 0.0], [-8.005, -7.075, 0.0], [-6.004, -8.49, 0.0], [-10.006, -8.49, 0.0], [-2.001, -2.83, 0.0], [-6.004, -2.83, 0.0], [-6.004, -9.905, 2.001], [-10.006, -9.905, 2.001], [-2.001, -4.245, 2.001], [-6.004, -4.245, 2.001], [-4.002, -5.66, 2.001], [-8.005, -5.66, 2.001], [0.0, 0.0, 2.001], [-4.002, 0.0, 2.001], [-4.002, -7.075, 4.002], [-8.005, -7.075, 4.002], [-8.005, -1.415, 4.002], [-4.002, -1.415, 4.002], [-2.001, -2.83, 4.002], [-6.004, -2.83, 4.002], [-10.006, -8.49, 4.002], [-6.004, -8.49, 4.002], [-2.001, -4.245, 6.004], [-6.004, -4.245, 6.004], [-10.006, -9.905, 6.004], [-6.004, -9.905, 6.004], [0.0, 0.0, 6.004], [-4.002, 0.0, 6.004], [-8.005, -5.66, 6.004], [-4.002, -5.66, 6.004], [-3.988, -1.431, 7.995], [-8.023, -1.432, 7.998], [-8.007, -7.068, 8.005], [-4.005, -7.061, 8.027], [-10.01, -8.448, 7.949], [-6.005, -2.821, 7.974], [-6.006, -8.492, 8.032], [-2.005, -2.864, 8.036], [-10.009, -9.966, 9.836], [-8.034, -0.006, 9.983], [-3.988, -0.02, 9.985], [-8.04, -5.658, 9.983], [-3.974, -5.656, 10.026], [-6.011, -4.272, 9.989], [-6.01, -9.885, 10.08], [-2.003, -4.213, 10.141], [-6.028, -2.476, 11.535], [-4.049, -1.303, 12.06], [-7.985, -1.257, 12.074], [-7.85, -6.869, 12.096], [-2.0, -2.575, 12.036], [-5.998, -8.441, 12.075], [-4.146, -6.876, 12.174], [-9.98, -8.674, 12.478], [-5.925, -9.306, 14.759], [-5.923, -4.785, 14.815], [-1.926, -2.681, 14.818], [-5.935, -0.252, 14.874], [-9.898, -7.117, 15.166], [-3.238, -0.3, 16.157], [-7.268, -2.567, 16.248], [-7.133, -7.074, 16.298], [-3.36, -4.775, 16.312], [-11.318, -9.386, 16.353], [-4.638, -7.127, 18.521], [-8.602, -4.827, 18.497], [-4.625, -2.578, 18.487], [-0.647, -0.328, 18.499], [-8.625, -9.385, 18.468], [-5.961, -0.296, 19.886], [-5.984, -9.39, 19.908], [-9.936, -7.112, 19.879], [-5.965, -4.829, 19.907], [-1.976, -2.589, 19.907], [-11.325, -9.357, 22.148], [-7.329, -7.115, 22.172], [-3.316, -4.834, 22.182], [-7.315, -2.595, 22.162], [-3.369, -0.332, 22.19], [-4.675, -2.602, 23.596], [-0.654, -0.324, 23.544], [-8.696, -9.361, 23.57], [-4.668, -7.104, 23.575], [-8.647, -4.849, 23.577]]}, "structure_relaxed_in_r2scan": {"lattice_angstrom": [[-8.005, 0.0, 0.0], [-4.002, -11.32, 0.0], [-5.239, -4.545, 42.011]], "species": ["Sb", "Sb", "Sb", "Sb", "Sb", "Sb", "Sb", "Sb", "Sb", "Sb", "Sb", "Te", "Te", "Be", "Be", "Te", "Te", "Be", "Te", "Te", "Te", "Be", "Be", "Be", "Be", "Te", "Be", "Be", "Be", "Be", "Te", "Te", "Te", "Te", "Te", "Te", "Te", "Te", "Be", "Be", "Be", "Be", "Te", "Te", "Te", "Te", "Be", "Be", "Be", "Be", "Te", "Te", "Te", "Te", "Be", "Be", "Be", "Be", "Te", "Te", "Te", "Te", "Be", "Be", "Be", "Be", "Te", "Te", "Te", "Te", "Be", "Be", "Be", "Be", "Te", "Te", "Te", "Te", "Be", "Be", "Be", "Be", "Te", "Te", "Te", "Te", "Be", "Be", "Be", "Be", "Te", "Te", "Te", "Te", "Be", "Be", "Be", "Be", "Te", "Be", "Be", "Be", "Be", "Te", "Te", "Te", "Be", "Te", "Te", "Te", "Be", "Be", "Te", "Sb", "Sb", "Sb", "Sb", "Sb", "Sb", "Sb", "Sb", "Sb", "Sb", "Sb", "Sb", "Sb", "Sb", "Sb", "Sb", "Sb", "Sb", "Sb", "Sb", "Sb", "Sb", "Sb", "Sb", "Sb", "Sb", "Sb", "Sb", "Sb", "Sb", "Sb"], "cartesian_positions_angstrom": [[-8.596, -9.466, -16.342], [-8.562, -4.742, -16.348], [-4.904, -7.134, -16.26], [-4.653, -2.632, -16.258], [-0.706, -0.389, -16.162], [-10.078, -7.144, -15.296], [-6.031, -0.303, -14.871], [-2.036, -2.72, -14.812], [-6.051, -4.763, -14.791], [-6.072, -9.368, -14.69], [-10.067, -8.573, -12.672], [-7.886, -6.843, -12.18], [-4.197, -6.824, -12.117], [-6.042, -8.434, -12.102], [-2.005, -2.579, -11.969], [-4.023, -1.274, -12.048], [-7.978, -1.298, -12.035], [-5.995, -2.488, -11.545], [-2.011, -4.229, -10.111], [-6.01, -9.874, -10.085], [-6.011, -4.271, -9.982], [-8.044, -5.672, -10.016], [-3.984, -5.67, -9.982], [-4.003, 0.018, -9.982], [-8.011, 0.016, -9.979], [-10.012, -9.92, -9.895], [-2.005, -2.851, -8.031], [-6.007, -8.489, -8.038], [-6.01, -2.812, -7.975], [-10.007, -8.471, -7.97], [-8.01, -7.065, -8.013], [-4.003, -7.07, -7.997], [-3.992, -1.42, -8.0], [-8.025, -1.419, -7.998], [-10.006, -9.905, -6.004], [-6.004, -9.905, -6.004], [-6.004, -4.245, -6.004], [-2.001, -4.245, -6.004], [-8.005, -5.66, -6.004], [-4.002, -5.66, -6.004], [-4.002, 0.0, -6.004], [-8.005, 0.0, -6.004], [-8.005, -7.075, -4.002], [-4.002, -7.075, -4.002], [-4.002, -1.415, -4.002], [-8.005, -1.415, -4.002], [-6.004, -2.83, -4.002], [-2.001, -2.83, -4.002], [-6.004, -8.49, -4.002], [-10.006, -8.49, -4.002], [-6.004, -4.245, -2.001], [-2.001, -4.245, -2.001], [-6.004, -9.905, -2.001], [-10.006, -9.905, -2.001], [-4.002, 0.0, -2.001], [-8.005, 0.0, -2.001], [-4.002, -5.66, -2.001], [-8.005, -5.66, -2.001], [-4.002, -1.415, 0.0], [-8.005, -1.415, 0.0], [-4.002, -7.075, 0.0], [-8.005, -7.075, 0.0], [-6.004, -8.49, 0.0], [-10.006, -8.49, 0.0], [-2.001, -2.83, 0.0], [-6.004, -2.83, 0.0], [-6.004, -9.905, 2.001], [-10.006, -9.905, 2.001], [-2.001, -4.245, 2.001], [-6.004, -4.245, 2.001], [-4.002, -5.66, 2.001], [-8.005, -5.66, 2.001], [0.0, 0.0, 2.001], [-4.002, 0.0, 2.001], [-4.002, -7.075, 4.002], [-8.005, -7.075, 4.002], [-8.005, -1.415, 4.002], [-4.002, -1.415, 4.002], [-2.001, -2.83, 4.002], [-6.004, -2.83, 4.002], [-10.006, -8.49, 4.002], [-6.004, -8.49, 4.002], [-2.001, -4.245, 6.004], [-6.004, -4.245, 6.004], [-10.006, -9.905, 6.004], [-6.004, -9.905, 6.004], [0.0, 0.0, 6.004], [-4.002, 0.0, 6.004], [-8.005, -5.66, 6.004], [-4.002, -5.66, 6.004], [-3.983, -1.42, 7.996], [-8.015, -1.422, 8.001], [-8.005, -7.071, 7.996], [-3.996, -7.066, 8.014], [-10.004, -8.477, 7.973], [-5.997, -2.814, 7.976], [-5.999, -8.488, 8.037], [-1.999, -2.851, 8.03], [-10.002, -9.917, 9.897], [-7.999, 0.018, 9.982], [-4.005, 0.019, 9.975], [-8.022, -5.671, 9.979], [-3.962, -5.678, 10.021], [-5.994, -4.274, 9.984], [-5.998, -9.879, 10.081], [-1.992, -4.233, 10.109], [-6.014, -2.485, 11.542], [-4.033, -1.294, 12.033], [-7.987, -1.278, 12.051], [-7.803, -6.819, 12.118], [-2.001, -2.574, 11.951], [-5.968, -8.432, 12.081], [-4.114, -6.855, 12.191], [-9.925, -8.568, 12.714], [-5.925, -9.329, 14.711], [-6.002, -4.719, 14.824], [-1.989, -2.648, 14.826], [-5.988, -0.295, 14.898], [-9.946, -7.118, 15.298], [-3.285, -0.259, 16.161], [-7.383, -2.563, 16.295], [-7.142, -7.096, 16.27], [-3.507, -4.597, 16.382], [-11.374, -9.431, 16.381], [-4.656, -7.166, 18.517], [-8.611, -4.84, 18.504], [-4.599, -2.63, 18.515], [-0.658, -0.303, 18.538], [-8.621, -9.386, 18.508], [-6.018, -0.237, 19.924], [-6.01, -9.355, 19.957], [-9.989, -7.084, 19.89], [-5.991, -4.848, 19.915], [-1.997, -2.588, 19.934], [-11.257, -9.438, 22.097], [-7.296, -7.15, 22.114], [-3.264, -4.865, 22.15], [-7.248, -2.649, 22.094], [-3.325, -0.372, 22.17], [-4.665, -2.61, 23.547], [-0.6, -0.37, 23.505], [-8.67, -9.366, 23.535], [-4.697, -7.107, 23.533], [-8.617, -4.848, 23.533]]}}, {"contact_face": "(10-11)", "contact_strains_percent": [6.4, 0.6], "area_angstrom2": 113.3, "formula": "Be68Sb48Te70", "electron_barrier_eV": 2.11, "hole_barrier_eV": 0.3, "interface_energy_J_per_m2": 0.83, "k_mesh": [4, 2, 1], "largest_force_eV_per_angstrom": 0.096, "relaxation_settled": true, "thickest_mixed_layer_angstrom": 0.0, "contact_atoms": 48, "contact_atoms_over_3.6_angstrom_from_the_semiconductors": 36, "structure_from_the_learned_potential": {"lattice_angstrom": [[-8.005, 5.66, 0.0], [-4.002, -11.32, 0.0], [-1.047, 3.96, 42.394]], "species": ["Sb", "Sb", "Sb", "Sb", "Sb", "Sb", "Sb", "Sb", "Sb", "Sb", "Sb", "Sb", "Te", "Te", "Be", "Be", "Be", "Te", "Te", "Te", "Be", "Te", "Te", "Te", "Be", "Te", "Be", "Be", "Be", "Te", "Be", "Be", "Be", "Be", "Be", "Be", "Te", "Te", "Te", "Te", "Te", "Te", "Te", "Te", "Te", "Te", "Be", "Be", "Be", "Be", "Be", "Te", "Te", "Te", "Te", "Te", "Be", "Be", "Be", "Be", "Be", "Te", "Te", "Te", "Te", "Te", "Be", "Be", "Be", "Be", "Be", "Te", "Te", "Te", "Te", "Te", "Be", "Be", "Be", "Be", "Be", "Te", "Te", "Te", "Te", "Te", "Be", "Be", "Be", "Be", "Be", "Te", "Te", "Te", "Te", "Te", "Be", "Be", "Be", "Be", "Be", "Te", "Te", "Te", "Te", "Te", "Be", "Be", "Be", "Be", "Be", "Te", "Te", "Te", "Te", "Te", "Be", "Be", "Be", "Be", "Be", "Be", "Be", "Be", "Be", "Te", "Te", "Be", "Te", "Te", "Te", "Te", "Te", "Be", "Be", "Be", "Te", "Be", "Te", "Te", "Be", "Be", "Be", "Te", "Be", "Be", "Te", "Te", "Te", "Te", "Sb", "Sb", "Sb", "Sb", "Sb", "Sb", "Sb", "Sb", "Sb", "Sb", "Sb", "Sb", "Sb", "Sb", "Sb", "Sb", "Sb", "Sb", "Sb", "Sb", "Sb", "Sb", "Sb", "Sb", "Sb", "Sb", "Sb", "Sb", "Sb", "Sb", "Sb", "Sb", "Sb", "Sb", "Sb", "Sb"], "cartesian_positions_angstrom": [[-7.429, -2.737, -15.795], [-3.825, -5.141, -15.701], [-7.439, -7.368, -15.768], [-3.351, -0.75, -15.745], [-3.911, -9.697, -15.588], [-7.573, 2.369, -15.67], [-2.176, -3.05, -14.456], [-10.547, -6.242, -14.34], [-6.15, -4.594, -13.994], [-2.401, 1.72, -14.232], [-10.555, -1.68, -14.223], [-6.104, 0.855, -13.69], [-7.779, -1.089, -12.253], [-4.387, -6.883, -12.118], [-2.06, -2.633, -11.998], [-6.183, -8.502, -11.931], [-6.022, 2.639, -11.877], [-7.924, 4.244, -11.926], [-8.153, -7.127, -11.947], [-4.033, -1.312, -11.943], [-5.942, -2.81, -12.061], [-9.982, -4.094, -10.161], [-1.972, -4.235, -10.115], [-6.054, -4.233, -10.035], [-4.005, -5.61, -10.027], [-1.996, 1.387, -9.987], [-7.954, -0.006, -10.033], [-8.123, -5.634, -9.994], [-11.887, -5.521, -9.969], [-5.985, 1.388, -9.835], [-4.0, -0.029, -9.904], [-10.012, -2.874, -8.07], [-1.984, -2.847, -8.038], [-6.025, -2.835, -8.013], [-6.002, -8.468, -8.011], [-5.993, 2.882, -7.937], [-3.992, -7.057, -8.032], [-8.024, -1.422, -8.024], [-7.998, 4.267, -8.02], [-8.001, -7.053, -7.988], [-3.995, -1.459, -7.957], [-6.004, -4.245, -6.004], [-6.004, 1.415, -6.004], [-2.001, -4.245, -6.004], [-6.004, -9.905, -6.004], [-10.006, -4.245, -6.004], [-4.002, 0.0, -6.004], [-8.005, -5.66, -6.004], [0.0, 0.0, -6.004], [-4.002, -5.66, -6.004], [-8.005, 0.0, -6.004], [-4.002, -1.415, -4.002], [-8.005, -7.075, -4.002], [-8.005, 4.245, -4.002], [-4.002, -7.075, -4.002], [-8.005, -1.415, -4.002], [-6.004, -8.49, -4.002], [-6.004, -2.83, -4.002], [-10.006, -2.83, -4.002], [-2.001, -2.83, -4.002], [-6.004, 2.83, -4.002], [-6.004, -9.905, -2.001], [-6.004, -4.245, -2.001], [-10.006, -4.245, -2.001], [-2.001, -4.245, -2.001], [-6.004, 1.415, -2.001], [-4.002, -5.66, -2.001], [-4.002, 0.0, -2.001], [-8.005, 0.0, -2.001], [-4.002, -11.32, -2.001], [-8.005, -5.66, -2.001], [-4.002, -7.075, 0.0], [-4.002, -1.415, 0.0], [-8.005, -1.415, 0.0], [-8.005, 4.245, 0.0], [-8.005, -7.075, 0.0], [-2.001, -2.83, 0.0], [-6.004, -8.49, 0.0], [-6.004, 2.83, 0.0], [-10.006, -2.83, 0.0], [-6.004, -2.83, 0.0], [-2.001, -4.245, 2.001], [-6.004, -9.905, 2.001], [-6.004, 1.415, 2.001], [-10.006, -4.245, 2.001], [-6.004, -4.245, 2.001], [-4.002, -11.32, 2.001], [-4.002, -5.66, 2.001], [-8.005, -5.66, 2.001], [-8.005, 0.0, 2.001], [-4.002, 0.0, 2.001], [-8.005, 4.245, 4.002], [-4.002, -7.075, 4.002], [-8.005, -7.075, 4.002], [-8.005, -1.415, 4.002], [-4.002, -1.415, 4.002], [-10.006, -2.83, 4.002], [-2.001, -2.83, 4.002], [-6.004, -2.83, 4.002], [-6.004, 2.83, 4.002], [-6.004, -8.49, 4.002], [-10.006, -4.245, 6.004], [-2.001, -4.245, 6.004], [-6.004, -4.245, 6.004], [-6.004, 1.415, 6.004], [-6.004, -9.905, 6.004], [-8.005, 0.0, 6.004], [-4.002, -11.32, 6.004], [-4.002, 0.0, 6.004], [-8.005, -5.66, 6.004], [-4.002, -5.66, 6.004], [-4.011, -1.414, 7.985], [-8.008, -7.088, 7.992], [-8.006, -1.415, 8.011], [-8.002, 4.25, 8.015], [-4.001, -7.071, 8.015], [-2.004, -2.823, 7.992], [-5.992, -8.491, 8.002], [-10.003, -2.827, 8.012], [-6.017, -2.836, 8.008], [-6.016, 2.826, 8.02], [-4.02, 0.048, 9.943], [-8.014, -5.663, 9.972], [-7.978, 5.652, 10.034], [-4.012, -5.654, 10.029], [-2.001, -4.252, 9.968], [-1.979, 1.403, 9.991], [-8.021, -0.054, 10.063], [-6.02, -4.243, 10.014], [-9.998, -4.23, 10.034], [-6.035, 1.419, 10.037], [-4.04, -1.383, 11.903], [-7.999, -7.16, 11.954], [-2.043, -2.76, 11.876], [-5.959, -8.512, 11.984], [-6.107, -2.764, 11.993], [-7.994, 4.234, 12.071], [-9.941, -2.752, 12.033], [-3.994, -7.06, 12.062], [-8.023, -1.299, 12.142], [-6.02, 2.753, 12.12], [-7.941, -5.389, 13.485], [-3.887, 0.143, 13.739], [-2.129, -4.08, 13.879], [-4.074, -5.541, 13.991], [-0.105, 0.01, 14.055], [-10.002, -4.352, 14.016], [-5.998, -9.756, 14.068], [-6.062, -4.113, 14.058], [-5.951, 1.287, 14.188], [-3.061, -2.014, 15.619], [-4.771, 3.049, 16.213], [-0.694, -0.594, 16.382], [-4.464, -6.302, 16.373], [-8.657, -3.193, 16.43], [-8.485, 0.886, 16.64], [-3.179, -4.073, 17.744], [-7.179, 3.155, 17.814], [-7.549, -5.508, 17.892], [-3.204, -8.485, 17.792], [-3.682, 0.967, 17.959], [-7.385, -1.067, 18.391], [-5.79, -3.813, 19.724], [-9.879, -1.223, 19.827], [-9.838, -5.734, 19.717], [-5.789, 0.762, 19.977], [-6.226, -8.444, 19.67], [-2.132, -1.678, 19.867], [-8.996, 1.827, 21.399], [-4.535, -1.386, 21.445], [-4.819, -5.87, 21.472], [-4.977, -10.55, 21.316], [-8.76, -3.469, 21.276], [-8.61, -7.785, 21.335], [-7.306, -5.86, 23.222], [-11.004, -3.276, 23.148], [-7.523, 3.582, 23.23], [-7.517, -1.016, 23.23], [-3.067, 0.625, 23.308], [-3.18, -4.173, 23.266], [-9.95, -0.662, 24.837], [-6.327, -3.174, 24.734], [-6.183, -8.012, 24.799], [-1.851, -1.46, 24.916], [-9.943, -5.28, 24.862], [-6.326, 1.361, 24.706]]}, "structure_relaxed_in_r2scan": {"lattice_angstrom": [[-8.005, 5.66, 0.0], [-4.002, -11.32, 0.0], [-1.081, 3.857, 42.437]], "species": ["Sb", "Sb", "Sb", "Sb", "Sb", "Sb", "Sb", "Sb", "Sb", "Sb", "Sb", "Sb", "Te", "Te", "Be", "Be", "Be", "Te", "Te", "Te", "Be", "Te", "Te", "Te", "Be", "Te", "Be", "Be", "Be", "Te", "Be", "Be", "Be", "Be", "Be", "Be", "Te", "Te", "Te", "Te", "Te", "Te", "Te", "Te", "Te", "Te", "Be", "Be", "Be", "Be", "Be", "Te", "Te", "Te", "Te", "Te", "Be", "Be", "Be", "Be", "Be", "Te", "Te", "Te", "Te", "Te", "Be", "Be", "Be", "Be", "Be", "Te", "Te", "Te", "Te", "Te", "Be", "Be", "Be", "Be", "Be", "Te", "Te", "Te", "Te", "Te", "Be", "Be", "Be", "Be", "Be", "Te", "Te", "Te", "Te", "Te", "Be", "Be", "Be", "Be", "Be", "Te", "Te", "Te", "Te", "Te", "Be", "Be", "Be", "Be", "Be", "Te", "Te", "Te", "Te", "Te", "Be", "Be", "Be", "Be", "Be", "Be", "Be", "Be", "Be", "Te", "Te", "Be", "Te", "Te", "Te", "Te", "Te", "Be", "Be", "Be", "Te", "Be", "Te", "Te", "Be", "Be", "Be", "Te", "Be", "Be", "Te", "Te", "Te", "Te", "Sb", "Sb", "Sb", "Sb", "Sb", "Sb", "Sb", "Sb", "Sb", "Sb", "Sb", "Sb", "Sb", "Sb", "Sb", "Sb", "Sb", "Sb", "Sb", "Sb", "Sb", "Sb", "Sb", "Sb", "Sb", "Sb", "Sb", "Sb", "Sb", "Sb", "Sb", "Sb", "Sb", "Sb", "Sb", "Sb"], "cartesian_positions_angstrom": [[-7.378, -2.712, -15.834], [-3.78, -5.202, -15.684], [-7.38, -7.301, -15.676], [-3.39, -0.848, -15.76], [-3.924, -9.756, -15.574], [-7.546, 2.382, -15.627], [-2.16, -3.102, -14.45], [-10.574, -6.278, -14.296], [-6.127, -4.563, -14.038], [-2.409, 1.724, -14.212], [-10.601, -1.756, -14.184], [-6.07, 0.836, -13.655], [-7.765, -1.063, -12.245], [-4.425, -6.845, -12.117], [-2.067, -2.651, -11.993], [-6.178, -8.501, -11.936], [-6.024, 2.631, -11.851], [-7.933, 4.219, -11.898], [-8.162, -7.143, -11.945], [-4.029, -1.307, -11.943], [-5.95, -2.784, -12.016], [-9.983, -4.112, -10.145], [-1.983, -4.235, -10.106], [-6.06, -4.236, -10.039], [-4.008, -5.607, -9.999], [-2.003, 1.395, -9.99], [-7.962, 0.002, -10.019], [-8.116, -5.634, -9.987], [-11.904, -5.52, -9.951], [-5.993, 1.384, -9.826], [-4.006, -0.019, -9.899], [-10.008, -2.873, -8.062], [-1.987, -2.842, -8.028], [-6.023, -2.831, -8.006], [-6.004, -8.468, -8.005], [-5.995, 2.876, -7.936], [-3.992, -7.061, -8.028], [-8.025, -1.424, -8.028], [-8.001, 4.263, -8.02], [-8.002, -7.056, -7.993], [-3.996, -1.456, -7.964], [-6.004, -4.245, -6.004], [-6.004, 1.415, -6.004], [-2.001, -4.245, -6.004], [-6.004, -9.905, -6.004], [-10.006, -4.245, -6.004], [-4.002, 0.0, -6.004], [-8.005, -5.66, -6.004], [0.0, 0.0, -6.004], [-4.002, -5.66, -6.004], [-8.005, 0.0, -6.004], [-4.002, -1.415, -4.002], [-8.005, -7.075, -4.002], [-8.005, 4.245, -4.002], [-4.002, -7.075, -4.002], [-8.005, -1.415, -4.002], [-6.004, -8.49, -4.002], [-6.004, -2.83, -4.002], [-10.006, -2.83, -4.002], [-2.001, -2.83, -4.002], [-6.004, 2.83, -4.002], [-6.004, -9.905, -2.001], [-6.004, -4.245, -2.001], [-10.006, -4.245, -2.001], [-2.001, -4.245, -2.001], [-6.004, 1.415, -2.001], [-4.002, -5.66, -2.001], [-4.002, 0.0, -2.001], [-8.005, 0.0, -2.001], [-4.002, -11.32, -2.001], [-8.005, -5.66, -2.001], [-4.002, -7.075, 0.0], [-4.002, -1.415, 0.0], [-8.005, -1.415, 0.0], [-8.005, 4.245, 0.0], [-8.005, -7.075, 0.0], [-2.001, -2.83, 0.0], [-6.004, -8.49, 0.0], [-6.004, 2.83, 0.0], [-10.006, -2.83, 0.0], [-6.004, -2.83, 0.0], [-2.001, -4.245, 2.001], [-6.004, -9.905, 2.001], [-6.004, 1.415, 2.001], [-10.006, -4.245, 2.001], [-6.004, -4.245, 2.001], [-4.002, -11.32, 2.001], [-4.002, -5.66, 2.001], [-8.005, -5.66, 2.001], [-8.005, 0.0, 2.001], [-4.002, 0.0, 2.001], [-8.005, 4.245, 4.002], [-4.002, -7.075, 4.002], [-8.005, -7.075, 4.002], [-8.005, -1.415, 4.002], [-4.002, -1.415, 4.002], [-10.006, -2.83, 4.002], [-2.001, -2.83, 4.002], [-6.004, -2.83, 4.002], [-6.004, 2.83, 4.002], [-6.004, -8.49, 4.002], [-10.006, -4.245, 6.004], [-2.001, -4.245, 6.004], [-6.004, -4.245, 6.004], [-6.004, 1.415, 6.004], [-6.004, -9.905, 6.004], [-8.005, 0.0, 6.004], [-4.002, -11.32, 6.004], [-4.002, 0.0, 6.004], [-8.005, -5.66, 6.004], [-4.002, -5.66, 6.004], [-4.009, -1.412, 7.987], [-8.006, -7.082, 7.994], [-8.006, -1.412, 8.01], [-8.001, 4.252, 8.014], [-4.0, -7.067, 8.017], [-2.002, -2.821, 7.988], [-5.99, -8.488, 7.997], [-10.002, -2.824, 8.01], [-6.013, -2.831, 8.001], [-6.012, 2.831, 8.014], [-4.015, 0.05, 9.943], [-8.008, -5.648, 9.965], [-7.978, 5.657, 10.028], [-4.008, -5.647, 10.024], [-2.0, -4.245, 9.967], [-1.978, 1.412, 9.988], [-8.017, -0.043, 10.052], [-6.013, -4.236, 10.009], [-10.0, -4.226, 10.037], [-6.029, 1.421, 10.03], [-4.035, -1.386, 11.902], [-7.994, -7.144, 11.943], [-2.033, -2.756, 11.876], [-5.957, -8.501, 11.976], [-6.094, -2.764, 11.981], [-7.986, 4.242, 12.054], [-9.943, -2.737, 12.018], [-3.991, -7.053, 12.056], [-8.016, -1.306, 12.119], [-6.004, 2.777, 12.088], [-7.941, -5.387, 13.485], [-3.88, 0.175, 13.697], [-2.117, -4.092, 13.862], [-4.077, -5.528, 13.97], [-0.109, 0.005, 14.044], [-9.999, -4.332, 14.015], [-5.983, -9.757, 14.045], [-6.064, -4.115, 14.046], [-5.932, 1.314, 14.155], [-3.066, -2.071, 15.623], [-4.778, 3.053, 16.185], [-0.703, -0.626, 16.358], [-4.456, -6.296, 16.367], [-8.694, -3.206, 16.432], [-8.494, 0.917, 16.69], [-3.17, -4.084, 17.762], [-7.153, 3.186, 17.812], [-7.52, -5.506, 17.878], [-3.227, -8.473, 17.78], [-3.694, 0.997, 17.934], [-7.358, -1.035, 18.377], [-5.86, -3.835, 19.762], [-9.85, -1.227, 19.798], [-9.782, -5.771, 19.718], [-5.763, 0.763, 19.976], [-6.219, -8.486, 19.665], [-2.083, -1.722, 19.88], [-8.988, 1.844, 21.442], [-4.516, -1.381, 21.402], [-4.839, -5.85, 21.514], [-4.936, -10.578, 21.288], [-8.781, -3.428, 21.337], [-8.628, -7.788, 21.356], [-7.344, -5.914, 23.254], [-11.091, -3.267, 23.169], [-7.478, 3.601, 23.292], [-7.495, -1.151, 23.234], [-3.018, 0.596, 23.276], [-3.179, -4.193, 23.263], [-9.946, -0.686, 24.772], [-6.364, -3.237, 24.808], [-6.252, -8.091, 24.826], [-1.873, -1.439, 24.922], [-10.02, -5.238, 24.868], [-6.338, 1.357, 24.734]]}}], "notes_on_the_results": {"notes": ["the search could add or remove atoms at the chemical potentials given, as if from a reservoir, and the interface energy includes what that gained; had the two crystals been their only source, with pure elements left over, the same cells would give 0.78 J/m², or less if those elements reacted in turn"]}, "run_times": ["structure search with the learned potential PET-MAD, 7 runs (144 to 210 atoms): 439 to 652 s each on 16 vCPUs (AMD EPYC, Intel Xeon).", "r²SCAN relaxation in our DFT code, 3 runs (144 atoms): 208 to 398 s each on 16 vCPUs (AMD EPYC, Intel Xeon).", "r²SCAN single point in our DFT code (144 atoms): 912 s on 16 vCPUs (Intel Xeon).", "r²SCAN single point in our DFT code, 2 runs (144 atoms): 153 to 385 s each on 16 vCPUs (AMD EPYC, Intel Xeon).", "r²SCAN relaxation in our DFT code (186 atoms): 328 s on 60 vCPUs (AMD EPYC).", "r²SCAN single point in our DFT code (186 atoms): 99 s on 60 vCPUs (Intel Xeon)."]}